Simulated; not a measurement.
{"formula": "GeVO4", "space_group": "Cmmm", "property": "effective masses", "method": {"name": "r²SCAN+U without spin–orbit coupling or phonons, as the bare bands' conductivity masses, averaged over each edge's carriers at 300 K", "program": "The DFT code and BoltzTraP2 26.3.1"}, "notes": ["A carrier's mass is the harmonic mean over directions.", "The distance to the next band is the least at one k-point, among the states within 0.1 eV of the edge.", "The moments are held in their order, which a real crystal may have lost at 300 K. Another order, even of nearly the same energy, can halve or double a heavy mass.", "Values are capped at 50 mₑ. A heavier mass is only rough, and the interpolation's noise can make it far too light.", "These masses can depend strongly on the U, and with the same U two codes differed by a quarter in one of our tests. Real carriers in such a crystal may hop as small polarons, which are left out.", "The remaining notes are on the crystal's structure and ground state.", "r²SCAN+U can choose the wrong magnetic order, or give one to a crystal that really has none.", "A U can give moments to a compound with one d electron that really has none, as it does the metal SrVO₃, and VO₂, whose ions really pair."], "caution": "Some of these results are doubtful; see the notes after them.", "structure": {"cell": {"a": 6.27, "b": 6.276, "c": 2.913}, "sites": [["Ge", "2a", 0, 0, 0], ["V", "2c", 0.5, 0, 0.5], ["O", "4g", 0.2986, 0, 0], ["O", "4j", 0, 0.1958, 0.5]], "relaxed_in": "r²SCAN+U (U = 1 eV on V)", "starting_structure": "a calculated one from the Open Quantum Materials Database"}, "values": {"electron_mass_mₑ": 9.6, "electron_masses_by_direction_mₑ": {"along b": 5.4, "along c": 11, "along a": 26}, "electron_density_of_states_mass_mₑ": 20, "effective_density_of_conduction_states_at_300_K_per_cm3": 2.3e+21, "distance_to_the_next_conduction_band_of_its_spin_eV": 0.06, "hole_mass_mₑ": 4.1, "hole_masses_by_direction_mₑ": {"along c": 1.4, "along b": "over 50", "along a": "over 50"}, "hole_density_of_states_mass_mₑ": 15, "effective_density_of_valence_states_at_300_K_per_cm3": 1.4e+21, "distance_to_the_next_valence_band_of_its_spin_eV": 0.84}, "ground_state": {"method": "r²SCAN+U", "program": "dft", "energy_above_hull_meV_per_atom": 4, "magnetic_order": "antiferromagnetic"}, "notes_on_the_results": {"notes": ["Holes: 1.41 mₑ along c, 76 along b and 100 along a, with a harmonic mean of 4.10. Their density-of-states mass, with all bands and valleys, is 14.6 mₑ. At the edge's own wavevector, the next band of its spin lies 1.25 eV lower. Among the states within 0.1 eV of the edge, that vertical distance falls to about 0.84 eV.", "The gap of these bands, 1.35 eV, is well under HSE06's, 2.97, but HSE06 can overstate the gaps of such compounds, so either may be the nearer.", "The magnetic cell is twice as large as the crystal's primitive cell. That folds the bands, so the next band can be the same one, brought from another wavevector."], "on_the_method": {"known_error": "We have no test on magnets or on bands as narrow as its electrons' and holes', whose masses depend strongly on the functional and the U, and whose real carriers often hop as small polarons."}}, "run_times": {"this_property": ["r²SCAN+U single point with band energies, 5 runs (12 atoms, 576 k-points, spin-polarised): from 15 s (bands at 89 k-points) to 39 s (bands at 320 k-points) on 16 vCPUs, summing to 2.3 min.", "BoltzTraP2, band interpolation and Boltzmann transport (12 atoms, 6 bands, 602 irreducible k-points): 12 s on 4 vCPUs (AMD EPYC).", "Together these used 38 vCPU-minutes."]}}